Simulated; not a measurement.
{"fragment": "HCl", "formula": "HCl", "covered_by": "I*, 6 in the cell, or 6.0 a nm²", "face": "Rh(111)", "about": "Part of a network of reactions for the thermal atomic layer deposition of Rh on itself. The slab was cut from the crystal at rev-vdW-DF2's lattice (a = 3.811 Å), and is 6.6 Å thick, with its lowest 50% of atoms held. In rev-vdW-DF2's tests of this slab with Cl, CO and an adatom, a finer k-mesh than the energies' moved an energy of adsorption by up to 0.01 eV (0.6%), a wider cell (where the site was the same) by 0.04 eV (2.1%), and more held layers by 0.06 eV (3.0%), where the percentages are of those energies' mean size. The clean slab has no moment in rev-vdW-DF2, but r²SCAN+rVV10 has a magnetic state that is 3 meV an atom lower, which isn't used.", "method": "Plane-wave PAW DFT in our DFT code. rev-vdW-DF2 made the structures and vibrations, from starts that learned potentials proposed, and r²SCAN+rVV10, optB88-vdW and RPBE are single points on those structures. optB88-vdW is close kin to rev-vdW-DF2, so their agreement shows little. RPBE has no dispersion, so it binds large fragments too weakly, to the slab and to each other. A star marks what is adsorbed. Energies are electronic, with no zero-point energy unless they say so. PET-MAD ran with D3 dispersion. The slab is Rh64, with its lowest 32 atoms held, in a cell of 1.01 nm² by 22.5 Å, with a dipole correction. Its k-mesh is 2×2 shifted for structures and 3×3 shifted for energies, which are extrapolated from a Gaussian smearing of 0.2 eV. Each energy had a search for lower electronic states. rev-vdW-DF2's also tested for a magnet, and the other methods have spin only where it found one. In a bond or a structure the slab's atoms are marked (s) and the layer's (l), and z is from the slab's highest atom under the layer alone. Atoms count as bonded within 1.22 times the sum of their covalent radii plus 0.1 Å, and hollows of different stacking aren't told apart. Wavenumbers are with the slab held still, so by the reduced mass the stretch of a bond to one of its atoms is too low, by up to about half where that atom is much the lighter. The layer is held still too, so the stretch of a heavy atom's bond to one of its light atoms can be several times too low. The layer's copies are spectators, and whatever the equation names is added to them. Every structure has that same count, which stay whole on the slab but are arranged anew, and its energy is taken against the layer alone, as its own search arranged it, which needn't be the lowest way. What is added can squeeze the spectators into the rest of a small cell, which can cost more than on a wide face at this coverage. Only a metal atom that is added, bare or in a complex, may bond to spectators, and not if one of its ligands is their like. Any other bond to one counts as another species, and so as another step. Whether such a layer would form, or last at a process's temperature, isn't tested here.", "the_layer_alone_in_rev-vdW-DF2": {"copies_by_their_bonds": {"I to 3 Rh": 4, "I to 1 Rh": 1, "I to 2 Rh": 1}}, "known_errors": ["Against 9 binding energies of H, O and small molecules on Ru, Rh and Ir, derived from measurements, the mean absolute error was 0.33 eV (29% of the mean size) in rev-vdW-DF2, 0.49 (43%) in r²SCAN+rVV10, 0.33 (29%) in optB88-vdW and 0.29 (25%) in RPBE. In rev-vdW-DF2, all of them were too strong. RPBE's error is mostly that of NH₃ and two alkanes, which it binds too weakly or not at all. In rev-vdW-DF2, 7 differences between them of over 0.2 eV (0.61 on average) were 25% off, and 100% had the right sign. So rev-vdW-DF2 missed our pass mark (0.2 eV and 25%, with differences under 50% off and 85% right in sign). Trends between faces are barely tested. No measured case had a halogen, a precursor or a large ligand, or was on Mo or a compound.", "That check is of clean faces. Among spectators only two values were checked, water's binding among O on Ru and CO's barrier to burning among O on Rh (with 0.44 of a layer, against the measured 0.5), and the mean absolute error was 0.18 eV (20% of the mean size) in rev-vdW-DF2, 0.33 (37%) in r²SCAN+rVV10, 0.18 (21%) in optB88-vdW and 0.27 (30%) in RPBE. These are too few for a pass.", "A lower arrangement may exist. A fragment that is no step's reactant has seldom had such a start.", "Of 161 random states and tops on covered faces, a search twice as long from another seed found one lower by over 0.1 eV for 29 (18%), by 1.12 eV at most, and only a higher one for 25. It found one for 1 of the 2 that had none.", "In 14 random cases with no spin in the narrower cells, VASP's r²SCAN+rVV10 gave the saddles' heights over their two ends within 0.008 eV of this program's on average (1.0% of their mean size), and 0.04 eV at worst."], "search": "The learned potential PET-MAD relaxed 56 starts, and then 32 changes to the lowest. Another learned potential relaxed the lowest again. DFT relaxed 5 of the proposed structures.", "reaction": "HCl(g) → HCl*", "its_energy_eV": {"covered": {"rev-vdW-DF2": -0.4, "r²SCAN+rVV10": -0.45, "optB88-vdW": -0.45, "RPBE": 0.11, "range": "0.56 eV, 159% of their mean size (0.05 eV without RPBE)", "signs": "differ, but only by RPBE's"}, "clean": {"rev-vdW-DF2": -0.33, "r²SCAN+rVV10": -0.44, "optB88-vdW": -0.34, "RPBE": 0.16}}, "rise_from_the_clean_face_eV": {"rev-vdW-DF2": -0.08, "r²SCAN+rVV10": 0.0, "optB88-vdW": -0.11, "RPBE": -0.05, "range": "0.11 eV, of values near zero (0.11 eV without RPBE)", "signs": "too near zero to tell"}, "in_rev-vdW-DF2": {"bonded": "no bond to the slab", "bonded_on_the_clean_face": "Cl to 1 Rh", "bonds_to_the_slab_Å": "none, and the nearest contact is 2.30 Å", "own_bonds_Å": {"Cl1–H2": 1.34}, "bader_charge_e": -0.1, "bader_charges_e": {"Cl1": -0.36, "H2": 0.25}, "work_function_eV": {"the_layer_alone": 4.68, "with_it": 4.88}, "wavenumbers_cm-1": "46 62 70 281 324 2160", "to_the_nearest_spectators_Å": ["Cl1–I(l) 3.87", "Cl1–I(l) 3.94", "Cl1–I(l) 4.04"], "structure_Å": "Cl1 0.00 0.00 3.46; H2 -0.02 0.06 2.13; I(l) 3.05 -1.94 2.09; I(l) -2.43 2.79 2.09; I(l) -0.42 -3.82 2.19"}, "notes": ["HCl* is bound differently on the clean face (Cl to 1 Rh), so the two faces' values are of unlike states."], "run_times": ["a search for a fragment's layers with the learned potential PET-MAD (74 atoms): 710 s on 16 vCPUs (AMD EPYC).", "anneals by molecular dynamics, and relaxations with a learned potential, and not DFT (70 atoms): 115 s on one shared H100.", "relaxations with a learned potential, and not DFT, 2 runs (70 to 72 atoms): 1 s each on one shared H100.", "rev-vdW-DF2 relaxation of a slab in our DFT code, 9 runs (70 to 72 atoms): 47 to 152 s each on 16 vCPUs (AMD EPYC, Intel Xeon).", "rev-vdW-DF2 single point on a slab in our DFT code, with a search for lower electronic states, 3 runs (70 to 72 atoms): 24 to 369 s each on 16 vCPUs (AMD EPYC, Intel Xeon).", "a search for a fragment's poses with the learned potential PET-MAD (66 atoms): 140 s on 16 vCPUs (AMD EPYC).", "a search for a fragment's poses among spectators with the learned potential PET-MAD (72 atoms): 209 s on 16 vCPUs (AMD EPYC).", "r²SCAN+rVV10 single point on a slab in our DFT code, with a search for lower electronic states, 2 runs (70 to 72 atoms): 101 to 420 s each on 16 vCPUs (AMD EPYC, Intel Xeon).", "optB88-vdW single point on a slab in our DFT code, with a search for lower electronic states, 2 runs (70 to 72 atoms): 30 to 51 s each on 16 vCPUs (AMD EPYC).", "RPBE single point on a slab in our DFT code, with a search for lower electronic states, 2 runs (70 to 72 atoms): 32 to 66 s each on 16 vCPUs (AMD EPYC, Intel Xeon).", "rev-vdW-DF2 force constants of an adsorbate by finite differences in our DFT code (72 atoms): 513 s on 16 vCPUs (Intel Xeon)."]}